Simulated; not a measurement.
{"formula": "Sn2TeSe", "space_group": "R-3m", "property": "Mössbauer parameters", "of": {"nucleus": "119Sn"}, "method": {"name": "r²SCAN+rVV10", "program": "dft", "known_error": "These runs use's own PAW data, which differ from the ground state's."}, "notes": ["The parameters are for atoms at rest. Velocities are for the γ ray of 23.87 keV. The splitting has the sign of eQVzz, for the excited level's tabulated quadrupole moment Q of −132 mb (Stone, IAEA, INDC(NDS)-0833, 2021).", "The isomer shift is against CaSnO₃ or SnO₂, from the density at the nucleus by a straight line that is fitted to the measured shifts of 27 sites. How well it ranks similar crystals hasn't been tested.", "Spin–orbit coupling is left out, which can move the gradients at and beside Sn and Te. In our tests it moved some heavy elements' by next to nothing, and Bi's in Bi₂Se₃ by over half.", "The remaining notes are on the crystal's structure and ground state.", "The ground state's two gaps alone don't show whether spin–orbit coupling has inverted the bands."], "caution": "The crystal's structure or ground state is in some doubt; see the notes after the results.", "structure": {"cell": {"a": 4.359, "c": 21.273}, "sites": [["Sn", "6c", 0, 0, 0.2445], ["Te", "3a", 0, 0, 0], ["Se", "3b", 0, 0, 0.5]], "relaxed_in": "r²SCAN+rVV10", "starting_structure": "a calculated one from the Alexandria database"}, "values": {"sites": {"Sn": {"isomer_shift_mm_per_s": 3.59, "quadrupole_splitting_mm_per_s": 0.01, "Vzz_1e21_V_per_m2": -0.142, "asymmetry": 0, "Vzz_axis": "along c"}}}, "ground_state": {"method": "r²SCAN+rVV10", "program": "dft", "energy_above_hull_meV_per_atom": null, "magnetic_order": "none"}, "notes_on_the_results": {"notes": ["By Löwdin's projections in the DFT code, Sn's valence shell holds 1.88 s and 1.86 p electrons, of which the p orbital along the axis of Vzz holds 0.62 electrons, and the two across it 0.62 each on average. These counts move charge from anions to cations, so they compare only between sites with like neighbours, and to about 0.03 electron. In our tests an imbalance of under 0.2 electron followed the gradient poorly. In a few test crystals an s electron was worth about +3.6 mm/s of shift, and a p electron −0.4.", "The remaining notes are on the crystal's structure and ground state.", "The ground state's bands, in r²SCAN+rVV10, touch or overlap only slightly, and that functional can close a real gap.", "We don't give the energy above the hull, which is in doubt."]}, "run_times": {"this_property": ["r²SCAN+rVV10 single point with electric field gradients (4 atoms, 8,788 k-points): 68 s on 4 vCPUs (Intel Xeon).", "r²SCAN+rVV10 single point with electric field gradients on a coarser k-mesh as a check (4 atoms, 4,000 k-points): 66 s on 4 vCPUs (Intel Xeon).", "r²SCAN+rVV10 single point (4 atoms, 392 k-points): 10 s on 4 vCPUs (AMD EPYC).", "Together these used 9.6 vCPU-minutes."]}}